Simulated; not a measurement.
{"formula": "Y5In", "space_group": "Cm", "property": "orbital make-up of the electronic states", "method": {"name": "r²SCAN, with Löwdin's projections of the states", "program": "our DFT code", "known_error": "In our tests on 61 crystals, our DFT code and VASP agreed within 0.05 eV on a centre and 1 point on a share nine times in ten, but another choice of orbitals often changes a share by 10 to 60% of itself, and typically moves a centre by 0.1 eV, or by 0.3 for an early metal's d and 0.7 for a metal's p."}, "notes": ["Our DFT code projects the states on free atoms' orbitals, made orthogonal by Löwdin's method, and our own script averages over energy, so counts and shares are approximate.", "A shell's centre is the mean energy of the middle 80% of its filled states, over all its element's atoms, and its marks are the means around their 10% and 90% points. Its count includes its share of the bonds, so a formally empty shell has one too.", "Energies are from the Fermi level, and states are counted down to −17 eV. A shell may have gaps between its marks, so its centre is a mean and needn't be a level. Weight in a distant band can pull a mark far out, and the centre too.", "Densities of states are of both spins, and are converged to about 5%, except beside narrow peaks and in dips. Those at the Fermi level are averaged over about 0.1 eV, so beside a steep edge they take in its tail.", "The rest of the states lies in shells that aren't named, such as most elements' outer s, or in no orbital, as between the atoms. Most metals' empty p shells aren't projected on, so their neighbours' counts and shares take in part of that weight.", "The d shell of Y is wide enough to take in part of the neighbours' states, so its weight in the filled states and at the Fermi level can be too high.", "These states are calculated without spin–orbit coupling, which would split In 5p.", "The remaining notes are on the crystal's structure and ground state.", "r²SCAN can give a metal moments that are too large, or that the real one lacks, and can choose the wrong order."], "values": {"filled_shells": {"Y 4d": {"electrons_per_atom": 2.0, "centre_eV": -1.01, "lower_mark_eV": -2.6, "upper_mark_eV": -0.2}, "In 5s": {"electrons_per_atom": 1.2, "centre_eV": -5.58, "lower_mark_eV": -6.6, "upper_mark_eV": -3.2}, "In 5p": {"electrons_per_atom": 2.4, "centre_eV": -1.76, "lower_mark_eV": -3.7, "upper_mark_eV": -0.4}}, "states_at_the_fermi_level_per_eV_per_atom": 0.64, "mean_states_per_eV_per_atom_in_ranges_from_the_fermi_level": {"−1.5 to 0 eV": 1.08, "−0.3 to 0 eV": 1.04, "0 to 0.3 eV": 0.72, "0 to 1.5 eV": 1.15}, "shares_at_the_fermi_level_percent": {"Y 4d": 80, "In 5p": 9, "the rest": 11}, "states_at_the_fermi_level_per_eV_per_atom_of_its_element": {"Y 4d": 0.61, "In 5s": 0.015, "In 5p": 0.35}}, "structure": {"cell": {"a": 12.812, "b": 3.656, "c": 8.32, "beta": 107.03}, "sites": [["Y", "2a", 0, 0, 0], ["Y", "2a", 0.0168, 0, 0.6051], ["Y", "2a", 0.2992, 0, 0.6957], ["Y", "2a", 0.3472, 0, 0.2382], ["Y", "2a", 0.6357, 0, 0.344], ["In", "2a", 0.6952, 0, 0.9322]], "relaxed_in": "r²SCAN", "starting_structure": "a calculated one from the Alexandria database"}, "ground_state": {"method": "r²SCAN", "program": "our DFT code", "energy_above_hull_meV_per_atom": 64, "magnetic_order": "antiferromagnetic"}, "notes_on_the_results": {"notes": ["Within 1.5 eV of the Fermi level the density of states, per eV and atom and averaged over about 0.1 eV, is highest (1.65) at +0.60 eV. Within 1.5 eV of the Fermi level it is lowest (0.64) at the Fermi level."]}, "run_times": {"this_property": ["Our DFT code, r²SCAN single point with density of states (12 atoms, 10×10×10 k-mesh, 19×19×19 k-mesh for the density of states, spin-polarised): 37 min on 16 vCPUs (Intel Xeon)."]}}